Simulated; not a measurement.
{"formula": "Zr2TiPd3", "space_group": "Imma", "property": "orbital make-up of the electronic states", "method": {"name": "r²SCAN, with Löwdin's projections of the states", "program": "our DFT code", "known_error": "In our tests on 61 crystals, our DFT code and VASP agreed within 0.05 eV on a centre and 1 point on a share nine times in ten, but another choice of orbitals often changes a share by 10 to 60% of itself, and typically moves a centre by 0.1 eV, or by 0.3 for an early metal's d and 0.7 for a metal's p."}, "notes": ["Our DFT code projects the states on free atoms' orbitals, made orthogonal by Löwdin's method, and our own script averages over energy, so counts and shares are approximate.", "A shell's centre is the mean energy of the middle 80% of its filled states, over all its element's atoms, and its marks are the means around their 10% and 90% points. Its count includes its share of the bonds, so a formally empty shell has one too.", "Energies are from the Fermi level, and states are counted down to −12 eV, or −17 for Zr 4d and Ti 3d. A shell may have gaps between its marks, so its centre is a mean and needn't be a level. Weight in a distant band can pull a mark far out, and the centre too.", "Densities of states are of both spins, and are converged to about 5%, except beside narrow peaks and in dips. Those at the Fermi level are averaged over about 0.1 eV, so beside a steep edge they take in its tail.", "The rest of the states lies in shells that aren't named, such as most elements' outer s, or in no orbital, as between the atoms. Most metals' empty p shells aren't projected on, so their neighbours' counts and shares take in part of that weight."], "caution": "The crystal's structure or ground state is in some doubt; see the notes after the results.", "values": {"filled_shells": {"Zr 4d": {"electrons_per_atom": 3.0, "centre_eV": -2.09, "lower_mark_eV": -4.8, "upper_mark_eV": -0.3}, "Ti 3d": {"electrons_per_atom": 2.7, "centre_eV": -2.33, "lower_mark_eV": -4.9, "upper_mark_eV": -0.3}, "Pd 4d": {"electrons_per_atom": 9.2, "centre_eV": -3.87, "lower_mark_eV": -4.9, "upper_mark_eV": -2.4}}, "states_at_the_fermi_level_per_eV_per_atom": 0.8, "mean_states_per_eV_per_atom_in_ranges_from_the_fermi_level": {"−1.5 to 0 eV": 0.73, "−0.3 to 0 eV": 0.8, "0 to 0.3 eV": 0.93, "0 to 1.5 eV": 1.16}, "shares_at_the_fermi_level_percent": {"Zr 4d": 46, "Ti 3d": 22, "Pd 4d": 15, "the rest": 16}, "states_at_the_fermi_level_per_eV_per_atom_of_its_element": {"Zr 4d": 1.1, "Ti 3d": 1.08, "Pd 4d": 0.25}}, "structure": {"cell": {"a": 4.49, "b": 7.09, "c": 13.156}, "sites": [["Zr", "4e", 0, 0.25, 0.1786], ["Zr", "4e", 0, 0.25, 0.4801], ["Ti", "4e", 0, 0.25, 0.8408], ["Pd", "4a", 0, 0, 0], ["Pd", "8h", 0, 0.0473, 0.6698]], "relaxed_in": "r²SCAN", "starting_structure": "a calculated one from the Alexandria database"}, "ground_state": {"method": "r²SCAN", "program": "our DFT code", "energy_above_hull_meV_per_atom": 81, "magnetic_order": "antiferromagnetic", "kind_of_order_is_decided_in_this_method": false}, "notes_on_the_results": {"notes": ["Within 1.5 eV of the Fermi level the density of states, per eV and atom and averaged over about 0.1 eV, is highest (1.53) at +0.75 eV. Within 1.5 eV of the Fermi level it is lowest (0.46) at the lower end of that range.", "The remaining notes are on the crystal's structure and ground state.", "The magnetic order is undecided, since the lowest states are too close to rank with confidence. DFT often gives a metal weak moments that the real one lacks, so this one's may not be real."]}, "run_times": {"this_property": ["Our DFT code, r²SCAN single point with density of states, 2 runs (12 atoms, 9×9×9 k-mesh, 16×16×16 k-mesh for the density of states, spin-polarised): 6.1 to 7.1 min each on 16 vCPUs (AMD EPYC)."]}}